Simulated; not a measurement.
{"formula": "Sr3In2F12", "space_group": "P4/mbm", "property": "large polarons", "method": {"name": "r²SCAN, by Fröhlich's model and Feynman's solution of it, from the band masses, the Born charges and the vibrations at Γ", "program": "dft", "known_error": "In our tests on six simple semiconductors and halides, the electrons' coupling lay within 20% of the value that follows from measurements in five (listed by Devreese, arXiv:cond-mat/0004497) and was half of it in CuCl (whose measured phonon we took from memory), and holes, edges of d or f bands and compounds of Pb, Bi or Po weren't tested."}, "notes": ["Spin–orbit coupling is left out. Where an edge is made of the levels of In, other than s levels, it can change that carrier's mass severalfold, and the other values change with the mass.", "Masses are in electron masses, at the polar phonons' energy from each band edge, and α is the Fröhlich coupling. The model leaves out short-range forces, which can trap a carrier whatever its α.", "Here k is in the reciprocal vectors of the cell that is given.", "The remaining notes are on the crystal's structure and ground state.", "The gap of a halide in r²SCAN is typically 25 to 35% too narrow, by our tests."], "structure": {"cell": {"a": 9.121, "c": 5.453}, "sites": [["Sr", "2a", 0, 0, 0], ["Sr", "4h", 0.1786, 0.6786, 0.5], ["In", "4g", 0.3647, 0.8647, 0], ["F", "4f", 0, 0.5, 0.2384], ["F", "4g", 0.1949, 0.6949, 0], ["F", "16l", 0.0587, 0.2162, 0.264]], "relaxed_in": "r²SCAN", "starting_structure": "a calculated one from the Open Quantum Materials Database"}, "values": {"electron_frohlich_coupling": 4.86, "electron_polaron_binding_meV": 213, "electron_polaron_mass_m_e": 2.1, "hole_frohlich_coupling": null, "hole_polaron_binding_meV": null, "hole_polaron_mass_m_e": null, "mean_longitudinal_polar_phonon_meV": 41}, "ground_state": {"method": "r²SCAN", "program": "dft", "energy_above_hull_meV_per_atom": 16, "magnetic_order": "none"}, "notes_on_the_results": {"notes": ["ε∞ is 2.37 and ε₀ is 12.8, and 1/ε∞ − 1/ε₀, as a mean over directions, is 0.343. The longitudinal polar modes that screen most lie between 19 and 60 meV. One mean stands for them only roughly.", "Electrons, at Γ: the conductivity mass is 0.58, and α uses ⟨√m⟩² = 0.58. Summed over the polar modes, α is 4.86, and with a mean phonon of 41 meV the length √(ħ/2mω) is 12.7 Å. The polaron is bound by 213 meV, and its mass is 2.1.", "Holes, at a point near k = (0.25, 0.25, 0.5): their bands are flat in some direction, so they have no mass, and the model doesn't apply."]}, "run_times": {"this_property": ["r²SCAN DFPT Γ-point phonons, permittivity and Born charges with their ground state (34 atoms, 24 k-points, further k-points of its own for the field's response): 1.8 min on 16 vCPUs (Intel Xeon).", "r²SCAN single point with band energies, 2 runs (34 atoms, 24 k-points): 12 s (bands at 49 k-points) and 63 s (bands at 91 k-points) on 16 vCPUs.", "r²SCAN single point with band energies, 2 runs (34 atoms, 24 k-points, bands at 5 k-points): 22 to 26 s each on 4 vCPUs (Intel Xeon).", "Together these used 52 vCPU-minutes."]}}